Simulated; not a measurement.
{"formula": "MnGeTeO6", "space_group": "P-31c", "property": "Bader charges", "method": {"name": "r²SCAN+U (U = 1.7 eV on Mn), with Bader's analysis of the density", "program": "our DFT code", "known_error": "In our tests on over 100 crystals, our DFT code's and VASP's mean charges of an element differed by 0.01 e in the median, and by about 0.3 e at most, in perchlorates, where our DFT code's match a calculation with all the electrons."}, "notes": ["A Bader charge is not an oxidation state: in a salt it's usually smaller, and in an alloy it also counts how the atoms share the space.", "Our own script averages the atoms' charges, and gives any maximum of the density on a bond between two like atoms of a non-metal or metalloid to those atoms.", "The values leave out spin–orbit coupling.", "The remaining notes are on the crystal's structure and ground state.", "In our tests on oxides of divalent Mn or Ni, the gap in r²SCAN with a U was mostly too narrow, by up to 1.8 eV.", "r²SCAN+U can choose the wrong magnetic order, or give one to a crystal that really has none."], "caution": "The crystal's structure or ground state is in some doubt; see the notes after the results.", "structure": {"cell": {"a": 5.012, "c": 9.389}, "sites": [["Mn", "2b", 0, 0, 0], ["Ge", "2c", "1/3", "2/3", 0.25], ["Te", "2d", "2/3", "1/3", 0.25], ["O", "12i", 0.0046, 0.3655, 0.1383]], "relaxed_in": "r²SCAN+U (U = 1.7 eV on Mn)", "starting_structure": "a calculated one from the Alexandria database"}, "values": {"mean_charges_e": {"Mn": 1.63, "Ge": 2.54, "Te": 3.43, "O": -1.27}, "mean_basin_volumes_Å3": {"Mn": 10.5, "Ge": 6.1, "Te": 8.5, "O": 12.9}}, "ground_state": {"method": "r²SCAN+U", "program": "our DFT code", "energy_above_hull_meV_per_atom": 0, "magnetic_order": "antiferromagnetic"}, "notes_on_the_results": {"notes": ["The remaining notes are on the crystal's structure and ground state.", "In rougher runs, whose k-points may differ, another magnetic order lies only 1.4 meV per Mn above the one that is given, and has a gap in r²SCAN+U that is about 0.4 eV narrower."]}, "run_times": {"this_property": ["Our DFT code, r²SCAN+U single point with Bader charges (18 atoms, 256 k-points, spin-polarised): 22 s on 16 vCPUs (AMD EPYC)."]}}